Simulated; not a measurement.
{"formula": "Ba2RhN2", "space_group": "I4/mmm", "property": "surface energy and work function", "of": {"face": "(1 0 1)", "termination": "Ba, with N at 0.85 Å beneath it as cut"}, "method": {"name": "r²SCAN on a slab", "program": "dft", "known_error": "In our r²SCAN tests on four faces of Fe and Ni, work functions were 0.25 to 1.0 eV too low, and Fe's mean surface energy matched measurement; other magnets' are untested."}, "notes": ["The slab was started in the crystal's magnetic order, and no other was tried at the face.", "The surface stress is rough: in our test on one face of a metal, it went from 0.8 to 1.9 N/m with the mesh and the thickness.", "The moments are sizes, for each element's outermost atoms, however deep those lie. Each is within a sphere whose radius is about 0.4 of its atom's shortest bond, so a change in that bond at the face changes the value by that alone.", "The cut breaks 14.0 Ba–N (2.93 Å) bonds per nm², for the two new faces together.", "The slab is bare and stoichiometric. A learned potential (PET-OMat) chose its cut and starting positions, from which r²SCAN relaxed it. A reconstruction may have been missed, and no other thickness was tried.", "The remaining notes are on the crystal's structure and ground state.", "r²SCAN can give a metal moments that are too large, or that the real one lacks, and can choose the wrong order."], "caution": "The crystal's structure or ground state is in some doubt; see the notes after the results.", "values": {"surface_energy_J_per_m2": 0.75, "work_function_eV": 1.56, "tensile_surface_stress_averaged_over_directions_N_per_m": 1.0, "outer_atoms_move_out_from_slab_middle_A": {"Ba": -0.24}, "moment_within_spheres_of_topmost_atoms_μB": {"Rh": 0.33}, "their_moment_within_spheres_in_the_crystal_μB": {"Rh": 0.39}}, "structure": {"cell": {"a": 4.138, "c": 13.09}, "sites": [["Ba", "4e", 0, 0, 0.3574], ["Rh", "2a", 0, 0, 0], ["N", "4e", 0, 0, 0.1409]], "relaxed_in": "r²SCAN", "starting_structure": "a guess, made by putting other elements into a structure that a learned potential had relaxed, and scaling its cell", "slab": {"atoms": 15, "thickness_A": 11.8, "surface_cell": {"a": 4.16, "b": 7.17, "gamma": 106.8}}}, "ground_state": {"method": "r²SCAN", "program": "dft", "energy_above_hull_meV_per_atom": 101, "magnetic_order": "ferromagnetic"}, "notes_on_the_results": {"notes": ["The remaining notes are on the crystal's structure and ground state.", "A distortion to a lower symmetry strains the crystal by up to 0.4%, which is averaged out in the structure that is given.", "The ground state leaves out spin–orbit coupling, which is strong on Rh, and can change or remove the moments, and with them the order and any gap."]}, "run_times": {"this_property": ["The learned potential PET-OMat, first guess at the structure, which DFT may not use (5 atoms): 11 s on 4 vCPUs (AMD EPYC).", "The learned potential PET-OMat, screening and relaxations of candidate slabs, 3 runs (at most 96 atoms): from 22 s (1 face) to 1.9 min (13 faces) on 16 vCPUs (AMD EPYC), summing to 2.7 min.", "r²SCAN relaxation in a fixed cell, 3 runs (spin-polarised, cell with vacuum): from 24 s (10 atoms, 81 k-points, 5 steps) to 70 s (20 atoms, 49 k-points, 6 steps) on 16 vCPUs, summing to 2.0 min.", "r²SCAN single point, 6 runs (spin-polarised): from 22 s (10 atoms, 182 k-points, cell with vacuum) to 74 s (20 atoms, 100 k-points, cell with vacuum) on 16 vCPUs (Intel Xeon), summing to 4.8 min.", "Together these used 2.5 vCPU-hours.", "These runs were for 3 cuts of its faces together."]}}